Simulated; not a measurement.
{"formula": "TiMn2", "space_group": "P6_3/mmc", "property": "relaxed structure and ground state", "method": {"name": "r²SCAN+D4", "program": "dft", "in_general": "The crystal is relaxed with density functional theory in a plane-wave PAW code, using r²SCAN+D4, with spin. That is r²SCAN, a meta-GGA functional, with the D4 correction for dispersion forces. DFT starts from a learned potential's guess (PET-MAD or PET-OMat) where that lies near the starting structure, and from the starting structure too where the guess goes far. A few collinear magnetic orders are tried wherever a moment survives, and the relaxation keeps the starting symmetry unless such an order lowers it. All this is at 0 K, for perfectly ordered crystals, without zero-point energy, spin–orbit coupling or a Hubbard U. D4 adds an attraction between pairs of atoms, whose strength goes by their elements, their numbers of neighbours and their estimated charges, and a term for triples. For many elements the pairs' strength can change abruptly with the number of neighbours, which put steps of up to 40 meV per atom in the energies of their measured crystals as we scaled the cells. Such steps turned up with Be, Na, Mg, K, Ca, Cr, Mn, Fe, Co, Ni, Rb, Sr, Tc, Ru, Pd, In, Sn, Cs, Ba, Eu, Re, Os, Tl and Pb, though seldom with some of them. Smaller ones, of up to about 7 meV per atom, also turned up with some of the other elements, most often Mo and W.", "caveats": ["In our tests, without D4, r²SCAN made most magnetic metals' net moments too large, a few by over half. A weak moment can be several times too large, and even a large one may not be real."]}, "notes": ["In our tests, without D4, r²SCAN made most magnetic metals' net moments too large, a few by over half. A weak moment can be several times too large, and even a large one may not be real.", "The dispersion term of r²SCAN+D4 can change abruptly with an atom's number of neighbours. As we scaled measured crystals' cells, this put steps of up to 36 meV per atom in the energies of some with Mn. We didn't check this crystal or its elements' references for such a step. One could make its cell and energy wrong."], "structure": {"cell": {"a": 4.965, "c": 7.881}, "sites": [["Ti", "4f", "1/3", "2/3", 0.0693], ["Mn", "2a", 0, 0, 0], ["Mn", "6h", 0.8277, 0.6554, 0.25]], "relaxed_in": "r²SCAN+D4", "starting_structure": "a measured one from the Crystallography Open Database", "before_relaxation": {"space_group": "P6_3/mmc", "cell": {"a": 4.833, "c": 7.938}, "sites": [["Ti", "4f", "1/3", "2/3", 0.064], ["Mn", "2a", 0, 0, 0], ["Mn", "6h", 0.8279, 0.6558, 0.25]]}}, "values": {"volume_Å3_per_atom": 14.02, "density_g_per_cm3": 6.23, "formation_energy_eV_per_atom": -0.141, "band_gap_eV": 0.0, "magnetic_order": "antiferromagnetic", "net_spin_moment_μB_per_formula_unit": 0.0, "largest_atomic_spin_moment_μB": 2.8}, "measured": ["Measured at an unlisted temperature: a = 4.833 Å and c = 7.938 Å (Portugaliae physica 17, 173, 1986; COD 1523418). The relaxed volume is 4.8% larger. In the measured cell, the relaxed fractional coordinates put every atom within 0.05 Å of its measured place."], "notes_on_the_results": {"notes": ["Relaxed TiMn₂: space group P6_3/mmc, 12 atoms in the primitive cell, 14.02 Å³ per atom, 6.23 g/cm³", "Neighbours: Ti has 4 Ti (1 at 2.85 and 3 at 3.07 Å) and 12 Mn (6 at 2.86, 3 at 2.87 and 3 at 2.92 Å). Mn1 has 6 Mn at 2.47 Å and 6 Ti at 2.92 Å [icosahedron]. Mn2 has 6 Mn (2 at 2.40, 2 at 2.47 and 2 at 2.57 Å) and 6 Ti (4 at 2.86 and 2 at 2.87 Å) [icosahedron].", "Formation energy: −0.141 eV per atom, from ω-Ti (space group P6/mmm; r²SCAN+D4 puts this form 18 meV per atom lower than hcp Ti) and antiferromagnetic δ-Mn (space group Im-3m, not its usual form).", "Magnetism: antiferromagnetic, with no net moment. Spins are opposed in 2/3 of the Mn2–Mn2 pairs at 2.40 Å and in all of the Mn1–Mn2 pairs at 2.47 Å. The moments within atomic spheres, whose radii are about 0.4 of each atom's shortest bond and so grow with it, are Ti ±0.47; Mn1 ±2.75; Mn2 ±2.80 and ±2.74 μB.", "This is the lowest state found from 41 collinear starts. On one structure close to the final one, rougher runs with fewer k-points give the states these energies in meV per Mn, by the share of pairs that are opposed: this order (2/3 of Mn2–Mn2 at 2.40 Å, all of Mn1–Mn2 at 2.47 Å and 2/3 of Mn2–Ti at 2.87 Å), −215; none of Mn2–Mn2 at 2.40 Å, all of Mn1–Mn2 at 2.47 Å and all of Mn2–Ti at 2.87 Å (0.8 μB on Ti), −171; 2/3 of Mn2–Mn2 at 2.40 Å, 1/3 of Mn1–Mn2 at 2.47 Å and 2/3 of Mn2–Ti at 2.87 Å (0.7 μB on Ti), −119; Mn opposed to Ti (none of Mn2–Mn2 at 2.40 Å, none of Mn1–Mn2 at 2.47 Å and all of Mn2–Ti at 2.87 Å) (1.3 μB on Ti), 0. With each relaxed and with the full k-points, this state lies 121 meV per Mn below the state whose large Mn spins are parallel. The list leaves out further states, from −116 up.", "This order strains the crystal by up to 1.6% and shifts atoms by up to 0.08 Å, which is averaged out in the structure above.", "In the relaxed state with parallel spins, an ion's moment is under half of its size here, so that difference isn't a coupling of the spins, and isn't counted as one.", "Band gap (r²SCAN+D4): none, so it is a metal. The density of states at the Fermi level, averaged over about 0.1 eV, is 0.56 per eV per atom."]}, "run_times": {"this_calculation": ["The learned potential PET-OMat, first guess at the structure, which DFT may not use (12 atoms): 8 s on 4 vCPUs (Intel Xeon).", "r²SCAN+D4 single point, 7 runs (12 atoms, spin-polarised): from 21 s (245 k-points, light settings) to 3.9 min (75 k-points) on 4 vCPUs (Intel Xeon), summing to 8.3 min.", "r²SCAN+D4 single point, 4 runs (spin-polarised, light settings): from 2.0 min (12 atoms, 320 k-points) to 27 min (24 atoms, 160 k-points) on 16 vCPUs (Intel Xeon), summing to 46 min.", "r²SCAN+D4 relaxation, 7 runs (spin-polarised): from 15 s (12 atoms, 320 k-points, 8 steps) to 53 s (24 atoms, 128 k-points, 8 steps) on 16 vCPUs, summing to 3.1 min.", "r²SCAN+D4 single point, 11 runs (12 atoms, light settings): from 10 s (320 k-points) to 81 s (320 k-points, spin-polarised) on 4 vCPUs (Intel Xeon), summing to 4.9 min.", "r²SCAN+D4 single point, 26 runs (spin-polarised): from 7 s to 2.3 min (both of those: 12 atoms, 320 k-points, light settings) on 16 vCPUs, summing to 12 min.", "r²SCAN+D4 single point with band energies (24 atoms, 280 k-points, bands at 137 k-points, spin-polarised): 2.5 min on 16 vCPUs (Intel Xeon).", "Together these used 18 vCPU-hours."]}}